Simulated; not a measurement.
{"formula": "Rb3Ac2BiSe6", "space_group": "C2/m", "property": "refractive index and optical absorption", "method": {"name": "r²SCAN with spin–orbit coupling, by independent particles, with the shift that would give HSE06's gap without the coupling, and without excitons, local fields or phonons", "program": "dft", "known_error": "In our tests it missed 15 measured gaps of compounds of Tl, Pb or Bi by 0.4 eV on average, mostly too low, and eight refractive indices were 4% too high."}, "notes": ["Each transition is smeared by 0.1 eV, which limits how well an onset is placed.", "The remaining notes are on the crystal's structure and ground state.", "Without spin–orbit coupling, the gap in r²SCAN+rVV10 of a compound of Pb, Bi or Po can be far wider than the real one, as it is in PbTe and Bi₂Te₃.", "With spin–orbit coupling a gap in r²SCAN+rVV10 is usually too narrow, so it needn't be nearer the real one than the gap without."], "values": {"refractive_index_at_long_wavelengths": 2.41, "electronic_permittivity": 5.83, "refractive_index_at_589_nm": 2.7, "refractive_index_at_589_nm_by_polarisation": {"perpendicular to the ab plane": 2.54, "along b": 2.77, "along a": 2.77}, "birefringence_at_long_wavelengths": 0.15, "birefringence_at_589_nm": 0.239, "abbe_number": 4.1, "onset_of_direct_absorption_at_1_per_μm_eV": 2.78, "onset_above_band_gap_eV": 0.02, "onset_of_direct_absorption_at_10_per_μm_eV": 2.78, "direct_absorption_at_589_nm_per_μm": 0, "efficiency_of_an_ideal_solar_cell_0.5_μm_thick_by_direct_absorption_percent": 7.4}, "structure": {"cell": {"a": 7.762, "b": 13.444, "c": 8.341, "beta": 108.1}, "sites": [["Rb", "2a", 0, 0, 0], ["Rb", "4g", 0, 0.3328, 0], ["Bi", "2d", 0, 0.5, 0.5], ["Ac", "4h", 0, 0.1666, 0.5], ["Se", "4i", 0.2482, 0, 0.7093], ["Se", "8j", 0.2307, 0.3391, 0.7093]], "relaxed_in": "r²SCAN+rVV10", "starting_structure": "a calculated one from the Alexandria database"}, "ground_state": {"method": "r²SCAN+rVV10", "program": "dft", "energy_above_hull_meV_per_atom": 7, "magnetic_order": "none"}, "notes_on_the_results": {"notes": ["Every transition is moved up by 0.37 eV, which without the coupling would make the least direct gap 3.63 eV, as in HSE06. The coupling narrows r²SCAN's least direct gap by 0.86 eV, to 2.41 eV, which the shift makes 2.78 eV. It narrows r²SCAN's band gap by 0.75 eV, and the same change turns the 3.50 eV in HSE06 into 2.76 eV.", "Up to 10 eV, the mean ε₂, smoothed by 0.1 eV, has peaks of 6.1 at 3.4 eV, 9.2 at 4.7 eV and 6.1 at 7.2 eV.", "Sunlight (AM1.5G) offers 3.5 mA/cm² above the band gap of 2.76 eV, of which a film 500 nm thick on a mirror, with no reflection at its front, absorbs 3.3. With only the radiative loss of a perfect absorber with that gap, a film's efficiency would be 7.4%.", "Without the coupling, by the same functional and shift, absorption would reach 1 per μm at 3.63 eV, which is 0.13 eV above its band gap of 3.50 eV; the index at 589 nm would be 2.56; the Abbe number would be 9.3; a film's efficiency would be 0.7%."]}, "run_times": {"this_property": ["r²SCAN single point, 2 runs (12 atoms): 23 s (3×3×3 k-mesh) and 62 s (100 k-points) on 4 vCPUs (Intel Xeon).", "r²SCAN single point with band energies, 2 runs (12 atoms, 3×3×3 k-mesh): 12 s (bands at 82 k-points) and 49 s (bands at 94 k-points) on 16 vCPUs.", "r²SCAN single point with band energies (12 atoms, 3×3×3 k-mesh, bands at 30 k-points): 53 s on 4 vCPUs (Intel Xeon).", "HSE06 single point with band energies (12 atoms, 18 k-points, bands at 7 k-points): 41 s on 32 vCPUs (Intel Xeon).", "r²SCAN+SOC single point with band energies (12 atoms, 3×3×3 k-mesh, with a search for the band edges over many further k-points): 22 min on 16 vCPUs (Intel Xeon).", "r²SCAN+SOC single point with independent-particle optics (12 atoms, 84 k-points, 672-point k-mesh for the optics, 190 empty bands): 63 min on 32 vCPUs (Intel Xeon).", "r²SCAN single point with independent-particle optics (12 atoms, 84 k-points, 672-point k-mesh for the optics, 95 empty bands): 2.1 min on 16 vCPUs (AMD EPYC).", "r²SCAN single point with independent-particle optics (12 atoms, 45 k-points, 95 empty bands, k·p interpolation between the k-points): 26 min on 4 vCPUs (Intel Xeon).", "Together these used 42 vCPU-hours."]}}